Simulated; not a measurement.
{"formula": "LiAsF6", "space_group": "R-3", "property": "electronic permittivity and Born charges", "method": {"name": "HSE06 perturbation theory, with the ions held, on the structure from r²SCAN", "program": "dft", "known_error": "In our tests of HSE06 on 19 crystals without moments, the electronic permittivity was typically 2% from the measured one, and at worst 35% too low."}, "notes": ["The indices and the reflectance, at normal incidence, hold well below the gap and above the vibrations, and the polarisability is by Clausius and Mossotti's relation. A single permittivity is a mean over directions, and the single index and the reflectance follow from the mean electronic permittivity. The principal indices are listed lowest first, and the birefringence is their spread.", "Tensors have x along a and y in the plane of a and b, and a Born tensor is that of the atom at its site's listed position, with a row for each direction of the field.", "The structure's stability wasn't tested in HSE06.", "The remaining notes are on the crystal's structure and ground state.", "The gap of a halide in r²SCAN is typically 25 to 35% too narrow, by our tests."], "values": {"electronic_permittivity": 1.96, "refractive_index": 1.4, "principal_refractive_indices": [1.399, 1.399, 1.4], "birefringence": 0.001, "reflectance_below_the_gap": 0.028, "electronic_polarisability_Å3_per_formula_unit": 5.33, "electronic_permittivity_tensor": [[1.96, 0, 0], [0, 1.96, 0], [0, 0, 1.96]], "born_charges_e": [{"site": "Li", "mean": 1.22, "tensor": [[1.19, -0.12, 0], [0.12, 1.19, 0], [0, 0, 1.27]]}, {"site": "As", "mean": 3.99, "tensor": [[4.01, 0.09, 0], [-0.09, 4.01, 0], [0, 0, 3.95]]}, {"site": "F", "mean": -0.87, "tensor": [[-0.87, -0.22, 0.26], [-0.24, -0.86, 0.25], [0.26, 0.25, -0.87]]}]}, "structure": {"cell": {"a": 4.943, "c": 13.069}, "sites": [["Li", "3a", 0, 0, 0], ["As", "3b", 0, 0, 0.5], ["F", "18f", 0.0289, 0.4009, 0.2435]], "relaxed_in": "r²SCAN", "starting_structure": "a calculated one from the Materials Project"}, "ground_state": {"method": "r²SCAN", "program": "dft", "energy_above_hull_meV_per_atom": 0, "magnetic_order": "none"}, "run_times": {"this_property": ["HSE06 single point (8 atoms, 3×3×3 k-mesh): 6 s on 16 vCPUs (AMD EPYC).", "HSE06 DFPT permittivity and Born charges with their ground state (8 atoms, 3×3×3 k-mesh, 4×4×4 k-mesh for the field's response in a reduced basis, 8×8×8 k-mesh for the sum of the electric susceptibility, 3×3×3 k-mesh for the exact exchange in that response): 5.8 min on 16 vCPUs (AMD EPYC).", "Together these used 94 vCPU-minutes."]}}